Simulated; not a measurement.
{"formula": "Ca2Cu4ZnGe3", "space_group": "P-4m2", "property": "Bader charges", "method": {"name": "r²SCAN, with Bader's analysis of the density", "program": "our DFT code", "known_error": "In our tests on over 100 crystals, our DFT code's and VASP's mean charges of an element differed by 0.01 e in the median, and by about 0.3 e at most, in perchlorates, where our DFT code's match a calculation with all the electrons."}, "notes": ["Sites are numbered by element in the order of the structure's list, and are given only where an element's atoms differ by 0.05 e or more.", "A Bader charge is not an oxidation state: in a salt it's usually smaller, and in an alloy it also counts how the atoms share the space.", "Our own script averages the atoms' charges, and gives any maximum of the density on a bond between two like atoms of a non-metal or metalloid to those atoms.", "Electrons between the atoms, as in an electride, count as an atom's unless the density has a maximum there."], "structure": {"cell": {"a": 4.116, "c": 10.084}, "sites": [["Ca", "2g", 0, 0.5, 0.2451], ["Cu", "1a", 0, 0, 0], ["Cu", "1b", 0.5, 0.5, 0], ["Cu", "2g", 0, 0.5, 0.6324], ["Zn", "1c", 0.5, 0.5, 0.5], ["Ge", "1d", 0, 0, 0.5], ["Ge", "2g", 0, 0.5, 0.8687]], "relaxed_in": "r²SCAN", "starting_structure": "a calculated one from the Alexandria database"}, "values": {"mean_charges_e": {"Ca": 1.41, "Cu": -0.32, "Zn": 0.05, "Ge": -0.53}, "charges_of_unlike_sites_e": {"Cu1": -0.18, "Cu2": -0.17, "Cu3": -0.45, "Ge1": -0.44, "Ge2": -0.58}, "mean_basin_volumes_Å3": {"Ca": 13.5, "Cu": 16.1, "Zn": 16.0, "Ge": 21.1}}, "ground_state": {"method": "r²SCAN", "program": "our DFT code", "energy_above_hull_meV_per_atom": 34, "magnetic_order": "none"}, "run_times": {"this_property": ["Our DFT code, r²SCAN single point with Bader charges (10 atoms, 576 k-points): 64 s on 4 vCPUs (AMD EPYC)."]}}